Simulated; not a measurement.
{"formula": "LiI", "space_group": "Fm-3m", "property": "the optical frequencies, with the atoms that move in each", "method": {"name": "lattice dynamics at Γ, starting from the crystal as relaxed in r²SCAN0", "program": "our DFT code", "run_in": "r²SCAN0", "as_run": ["Our DFT code calculated the vibrations at Γ by perturbation theory in r²SCAN0, for the relaxed crystal."], "in_general": "The harmonic frequencies at the zone centre of the primitive cell are calculated in the ground state's own method and magnetic order, for a metal or an insulator. They leave out the longitudinal shift, anharmonicity and the rest of the zone, so they can't show that a crystal is stable. Against 15 or more crystals' measurements, r²SCAN's and HSE06's highest frequency was typically 2 or 3% off, more if soft. Our DFT code gives the force constants, or VASP the forces on displaced atoms, from which our own scripts take them. The scripts impose the crystal's symmetry and the acoustic sum rule, and find the modes."}, "notes": ["Our DFT code calculated the vibrations at Γ by perturbation theory in r²SCAN0, for the relaxed crystal."], "structure": {"cell": {"a": 6.006}, "sites": [["Li", "4a", 0, 0, 0], ["I", "4b", 0.5, 0.5, 0.5]], "relaxed_in": "r²SCAN0", "starting_structure": "a measured one from the Crystallography Open Database"}, "values": {"lowest_optical_vibration_at_Γ_in_cm⁻¹": 123, "highest_vibration_at_Γ_without_the_longitudinal_shift_in_cm⁻¹": 123}, "notes_on_the_results": {"notes": ["Optical vibrations at Γ in cm⁻¹: 123 (×3). Its kinetic energy is 95% Li. In a polar crystal these are the transverse frequencies.", "Each element's frequency in cm⁻¹, if one of its atoms moved in every primitive cell, all in step, with the other atoms held, as a root mean square over sites and directions: Li 120 and I 28. The root mean square of all the frequencies at Γ, with the three acoustic ones as zero, is 87 cm⁻¹."]}, "run_times": {"this_calculation": ["Our DFT code, r²SCAN0 DFPT Γ-point phonons with their ground state (2 atoms, 6×6×6 k-mesh): 18 s on 16 vCPUs (Intel Xeon)."]}}